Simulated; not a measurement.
{"reaction": "Cr(iPr-fmd)3 → Cr(iPr-fmd)2 + iPr-fmd", "what": "Loss of iPr-fmd from tris(N,N'-diisopropylformamidinato)chromium as a radical, in the gas", "ligands": {"iPr-fmd": "N,N'-diisopropylformamidinato"}, "about": "Each species is calculated as one uncharged molecule in vacuum, in its lowest form found, whatever its form in a real solid, liquid or vapour. Molecules are chosen to fill series, and some have never been made.", "series": ["Loss of iPr-fmd from M(iPr-fmd)3 as a radical, in the gas", "Loss of X from CrX3 as a radical, in the gas"], "method": {"program": "The DFT code, in Gaussian basis sets, with all electrons and scalar relativity (X2C).", "structures": "Shapes, conformers and spins were searched with the learned potential OrbMol-v2. The lowest few of each spin were then relaxed in PBE0-D3(BJ), which also gave the harmonic vibrations. That used x2c-TZVPPall on C and H, and the energies' basis on other atoms.", "energies": "Single points on those structures, each with a search for lower electronic states, in x2c-TZVPPall (quadruple zeta from K on) with added diffuse functions, and with no counterpoise correction. Open shells are unrestricted, and so is a singlet where that lowers it. Each species has the spin that is lowest in ωB97M-V, which is the main method. ωB97M(2) is a double hybrid. Its second-order term can fail badly for a partly filled d shell, above all in the first row.", "thermal_terms": "An ideal gas at 1 bar, of rigid rotors with PBE0-D3(BJ)'s unscaled harmonic vibrations. The entropy of modes under about 100 cm⁻¹ is damped by Grimme's formula. Only one conformer counts, so entropies and free energies of floppy molecules are rough. All the methods share these terms, and the spin–orbit shift.", "charges_and_bond_orders": "Intrinsic charges and spin populations come from the DFT code's own form of intrinsic atomic orbitals, and bond orders are Wiberg–Mayer indices in similar orbitals.", "spin_orbit_coupling": "Only degenerate radicals' first-order lowering is counted, from their PBE0 orbitals, or for a free atom from the DFT code's built-in PBE atom."}, "check_against_measurements": "This reaction counts as unchecked, as the check had too few cases like it. On 30 measured transition metals' bond enthalpies (nearly all to F, Cl or methyl, and none of them to Zr or Hf), ωB97M-V is off by a mean of 18 kJ/mol (4.8%), and passes the marks that were set beforehand.", "check_of_the_search": "Of 139 random reactions that were searched again, with 2.5 times the effort and other random starts, 0 of 263 species and 2 of 32 saddles came out over 4 kJ/mol lower. The largest fall in a barrier was 41 kJ/mol (13%). The reaction enthalpies moved by a mean of 0.1 kJ/mol (0.04%). That leaves out 1 whose repeat hadn't ended.", "products_less_reactants": {"enthalpy_at_298_K_kJ_per_mol": {"ωB97M-V": 282.0, "PBE0-D3(BJ)": 260.7, "r²SCAN-D4": 296.0, "ωB97M(2)": 300.9}, "agreement": "The 4 values agree on its sign. They span 40 kJ/mol, or 14% of ωB97M-V's.", "its_parts_kJ_per_mol": {"ωB97M-V electronic energy": 293.7, "spin–orbit shift": 0.0, "PBE0-D3(BJ) zero-point energy": -14.4, "heating to 298 K": 2.8}, "PBE0-D3(BJ)_entropy_at_298_K_J_per_mol_K": 246, "ωB97M-V_Gibbs_energy_at_1_bar_kJ_per_mol": {"298 K": 209, "500 K": 158, "700 K": 109}, "D3(BJ)_dispersion's_part_of_PBE0's_value_kJ_per_mol": 57.4}, "the_broken_bond_in_PBE0-D3(BJ)": {"ligand": "iPr-fmd", "binds": "by 2 of its 2 possible donor atoms", "distances_Å": {"Cr–N": [2.052, 2.062]}, "sum_of_those_bonds'_orders": 0.82, "ligand's_intrinsic_charge_e": -0.45, "ligand's_Bader_charge_e": -0.6, "electronic_energy_to_part_the_unrelaxed_fragments_kJ_per_mol": 412, "their_relaxation_afterwards_kJ_per_mol": {"the rest": -118, "the ligand": -21}}, "ceilings_on_the_rate": {"method": "A rough ceiling, as no path was searched: the equilibrium constant, times the rate at which the two products would rejoin if every collision of hard spheres 5 Å across did so, and at most kT/h. A barrier to rejoining, a change of spin or the need to line up makes the real rate lower, perhaps by powers of ten. It's the forward rate alone, in the high-pressure limit, so a small molecule at a reactor's pressure can be far slower, and a surface far faster. The rates aren't checked against measurements, and an error of 10 kJ/mol changes one 8-fold at 300 °C. The methods share their entropies, whose error can be tenfold too, and isn't in the spread.", "200 °C": {"log10_of_the_rate_per_s": {"ωB97M-V": -8.6, "PBE0-D3(BJ)": -6.2, "r²SCAN-D4": -10.1, "ωB97M(2)": -10.7}, "spread_across_methods_in_powers_of_ten": 4.4, "in_ωB97M-V": {"set_by": "the products' parting", "ΔH_kJ_per_mol": 280, "log10_of_the_prefactor_of_exp(−ΔH/RT)_per_s": 22.4}}, "300 °C": {"log10_of_the_rate_per_s": {"ωB97M-V": -3.2, "PBE0-D3(BJ)": -1.3, "r²SCAN-D4": -4.5, "ωB97M(2)": -4.9}, "spread_across_methods_in_powers_of_ten": 3.7, "in_ωB97M-V": {"set_by": "the products' parting", "ΔH_kJ_per_mol": 279, "log10_of_the_prefactor_of_exp(−ΔH/RT)_per_s": 22.3}}, "400 °C": {"log10_of_the_rate_per_s": {"ωB97M-V": 0.6, "PBE0-D3(BJ)": 2.2, "r²SCAN-D4": -0.5, "ωB97M(2)": -0.9}, "spread_across_methods_in_powers_of_ten": 3.1, "in_ωB97M-V": {"set_by": "the products' parting", "ΔH_kJ_per_mol": 278, "log10_of_the_prefactor_of_exp(−ΔH/RT)_per_s": 22.2}}}, "species": [{"species": "Cr(iPr-fmd)3", "name": "tris(N,N'-diisopropylformamidinato)chromium", "formula": "C21H45CrN6", "spin": "quartet", "⟨S²⟩_in_ωB97M-V": 3.773, "spins_tried": ["doublet", "quartet"], "starts_relaxed": {"by the learned potential": 54, "by DFT, until clearly higher": 4}, "in_PBE0-D3(BJ)": {"bonds_to_the_centre": [{"ligand": "iPr-fmd", "count": 3, "binds": "by 2 of its 2 possible donor atoms", "distances_Å": {"Cr–N": [2.043, 2.064]}, "sum_of_those_bonds'_orders": 0.83, "ligand's_intrinsic_charge_e": -0.45}], "angles_degrees": {"N–Cr–N": [65, 93, 95, 97, 98, 100, 102, 103, 160, 162]}, "centre's_charge_e": {"intrinsic": 1.33, "Bader": 1.78}, "centre's_intrinsic_spin_population": 3.02, "dipole_moment_D": 0.72, "highest_filled_level_eV": -5.35, "orbital_gap_eV": 5.12, "zero_point_energy_kJ_per_mol": 1710.3, "entropy_at_298_K_J_per_mol_K": 886, "strongest_harmonic_infrared_bands_[cm⁻¹,km/mol]": [[1235, 260], [1641, 431], [1652, 987], [3049, 283], [3127, 340]], "atoms_Å": "Cr 0.000 0.000 0.000; C 3.845 -0.548 1.095; C 3.090 -1.330 0.032; C 3.510 -0.889 -1.364; N 1.668 -1.197 0.213; C 0.892 -2.250 0.327; N -0.389 -1.975 0.352; C -1.452 -2.935 0.503; C -2.092 -2.818 1.880; C -1.031 -4.369 0.221; H 3.606 0.514 1.016; H 4.924 -0.664 0.974; H 3.570 -0.885 2.096; H 3.346 -2.395 0.145; H 2.999 -1.478 -2.128; H 4.587 -1.002 -1.501; H 3.250 0.160 -1.515; H 1.302 -3.266 0.378; H -2.222 -2.668 -0.230; H -2.990 -3.437 1.947; H -2.366 -1.783 2.083; H -1.391 -3.142 2.653; H -0.317 -4.732 0.964; H -1.903 -5.023 0.261; H -0.579 -4.465 -0.769; C -3.029 1.892 -1.507; C -3.163 1.079 -0.229; C -3.947 -0.201 -0.488; N -1.866 0.791 0.322; C -1.572 0.992 1.583; N -0.353 0.654 1.923; C 0.117 0.731 3.281; C 0.459 -0.655 3.809; C 1.318 1.658 3.393; H -2.535 2.845 -1.314; H -4.008 2.091 -1.948; H -2.425 1.341 -2.230; H -3.721 1.677 0.508; H -3.421 -0.819 -1.218; H -4.061 -0.780 0.430; H -4.941 0.022 -0.882; H -2.294 1.412 2.301; H -0.695 1.146 3.899; H -0.420 -1.299 3.805; H 0.848 -0.601 4.829; H 1.216 -1.114 3.171; H 1.662 1.726 4.427; H 2.140 1.275 2.785; H 1.073 2.662 3.044; C 0.218 3.885 0.001; C 1.229 3.045 -0.765; C 2.591 3.089 -0.086; N 0.763 1.691 -0.905; C 0.626 1.126 -2.080; N 0.092 -0.073 -2.041; C 0.054 -1.009 -3.133; C 0.456 -0.410 -4.470; C -1.323 -1.648 -3.216; H 0.576 4.909 0.127; H -0.739 3.913 -0.520; H 0.050 3.451 0.988; H 1.339 3.473 -1.774; H 3.327 2.517 -0.652; H 2.948 4.117 0.005; H 2.523 2.661 0.915; H 0.934 1.630 -3.004; H 0.769 -1.815 -2.903; H 1.479 -0.030 -4.458; H -0.213 0.408 -4.750; H 0.394 -1.173 -5.248; H -2.074 -0.904 -3.491; H -1.339 -2.447 -3.961; H -1.599 -2.070 -2.250"}}, {"species": "Cr(iPr-fmd)2", "name": "bis(N,N'-diisopropylformamidinato)chromium", "formula": "C14H30CrN4", "spin": "quintet", "⟨S²⟩_in_ωB97M-V": 6.012, "spins_tried": ["singlet", "triplet", "quintet"], "starts_relaxed": {"by the learned potential": 62, "by DFT, until clearly higher": 7}, "in_PBE0-D3(BJ)": {"bonds_to_the_centre": [{"ligand": "iPr-fmd", "count": 2, "binds": "by 2 of its 2 possible donor atoms", "distances_Å": {"Cr–N": [2.075, 2.075]}, "sum_of_those_bonds'_orders": 0.75, "ligand's_intrinsic_charge_e": -0.53}], "angles_degrees": {"N–Cr–N": [65, 115, 177]}, "centre's_charge_e": {"intrinsic": 1.06, "Bader": 1.37}, "centre's_intrinsic_spin_population": 4.02, "dipole_moment_D": 0.0, "highest_filled_level_eV": -5.0, "orbital_gap_eV": 4.76, "zero_point_energy_kJ_per_mol": 1135.9, "entropy_at_298_K_J_per_mol_K": 691, "strongest_harmonic_infrared_bands_[cm⁻¹,km/mol]": [[1383, 225], [1645, 1397], [2994, 203], [3047, 186], [3126, 286]], "atoms_Å": "Cr 0.000 0.000 0.000; C -3.897 0.780 0.331; C -2.921 1.683 -0.406; C -3.115 1.590 -1.914; N -1.563 1.365 -0.046; C -0.739 2.302 0.361; N 0.504 1.933 0.562; C 1.465 2.852 1.117; C 1.812 2.471 2.550; C 2.711 2.914 0.248; H -4.930 1.034 0.085; H -3.764 0.866 1.410; H -3.730 -0.263 0.053; H -3.123 2.721 -0.102; H -4.145 1.822 -2.195; H -2.450 2.283 -2.432; H -2.884 0.582 -2.263; H -1.072 3.340 0.524; H 1.011 3.854 1.134; H 2.228 1.461 2.582; H 0.920 2.484 3.179; H 2.546 3.158 2.976; H 3.432 3.631 0.646; H 2.456 3.206 -0.772; H 3.192 1.936 0.208; C -2.421 -2.569 -1.854; C -1.545 -2.947 -0.670; C -2.378 -3.145 0.590; N -0.523 -1.955 -0.457; C 0.739 -2.302 -0.360; N 1.582 -1.342 -0.059; C 3.001 -1.587 -0.039; C 3.607 -1.124 1.277; C 3.683 -0.917 -1.225; H -1.820 -2.448 -2.757; H -3.180 -3.332 -2.040; H -2.930 -1.624 -1.660; H -1.053 -3.904 -0.903; H -1.749 -3.471 1.420; H -2.852 -2.205 0.879; H -3.161 -3.890 0.434; H 1.072 -3.339 -0.524; H 3.164 -2.672 -0.124; H 3.128 -1.623 2.120; H 4.678 -1.334 1.311; H 3.469 -0.048 1.398; H 3.510 0.161 -1.199; H 4.761 -1.092 -1.212; H 3.281 -1.298 -2.165"}}, {"species": "iPr-fmd", "name": "the neutral radical of the N,N'-diisopropylformamidinato ligand", "formula": "C7H15N2", "smiles": "CC(C)[N]C=NC(C)C", "spin": "doublet", "⟨S²⟩_in_ωB97M-V": 0.785}], "run_times": ["search over shapes, conformers and spins, with the learned potential OrbMol-v2, 3 runs (24 to 73 atoms): 85 to 1,275 s each on 4 vCPUs (AMD EPYC, Intel Xeon).", "PBE0-D3(BJ) relaxations and vibrations, in the DFT code (73 atoms): 391 s on one H200.", "single points in four functionals, with PBE0's charges and bond orders, in the DFT code (73 atoms): 72 s on one H200.", "PBE0-D3(BJ) relaxations and vibrations, in the DFT code (49 atoms): 3,467 s on 32 vCPUs (AMD EPYC).", "single points in four functionals, with PBE0's charges and bond orders, in the DFT code (49 atoms): 493 s on 32 vCPUs (AMD EPYC).", "PBE0-D3(BJ) relaxations and vibrations, in the DFT code (24 atoms): 159 s on 8 vCPUs (AMD EPYC).", "single points in four functionals, with PBE0's charges and bond orders, in the DFT code (24 atoms): 88 s on 8 vCPUs (AMD EPYC).", "PBE0-D3(BJ) single points of the two unrelaxed fragments, in the DFT code (49 atoms): 48 s on 32 vCPUs (AMD EPYC)."]}